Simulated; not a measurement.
{"formula": "HfPdSn", "space_group": "F-43m", "property": "relaxed structure and ground state", "method": {"name": "PBEsol", "program": "dft", "in_general": "The crystal is relaxed with density functional theory in a plane-wave PAW code, using PBEsol, a GGA functional, with spin. DFT starts from a learned potential's guess (PET-MAD or PET-OMat) where that lies near the starting structure, and from the starting structure too where the guess goes far. A few collinear magnetic orders are tried wherever a moment survives, and the relaxation keeps the starting symmetry unless such an order lowers it. All this is at 0 K, for perfectly ordered crystals, without zero-point energy, spin–orbit coupling, a Hubbard U or long-range dispersion forces."}, "values": {"volume_Å3_per_atom": 20.67, "density_g_per_cm3": 10.81, "formation_energy_eV_per_atom": -0.752, "band_gap_eV": 0.41, "least_direct_gap_eV": 1.28, "magnetic_order": "none"}, "structure": {"cell": {"a": 6.284}, "sites": [["Hf", "4a", 0, 0, 0], ["Pd", "4c", 0.25, 0.25, 0.25], ["Sn", "4b", 0.5, 0.5, 0.5]], "relaxed_in": "PBEsol", "starting_structure": "a measured one from the Crystallography Open Database", "before_relaxation": {"space_group": "F-43m", "cell": {"a": 6.299}, "sites": [["Hf", "4a", 0, 0, 0], ["Pd", "4c", 0.25, 0.25, 0.25], ["Sn", "4b", 0.5, 0.5, 0.5]]}}, "measured": ["Measured at an unlisted temperature: a = 6.299 Å (Marazza et al., Journal of the Less-Common Metals 39, 341, 1975; COD 1527754). The relaxed volume is 0.7% smaller."], "notes_on_the_results": {"notes": ["Relaxed HfPdSn: space group F-43m, 3 atoms in the primitive cell, 20.67 Å³ per atom, 10.81 g/cm³", "Neighbours: Hf has 4 Pd at 2.72 Å and 6 Sn at 3.14 Å. Pd has 4 Hf at 2.72 Å and 4 Sn at 2.72 Å. Sn has 4 Pd at 2.72 Å and 6 Hf at 3.14 Å.", "Formation energy: −0.752 eV per atom, from hcp Hf (space group P6_3/mmc), fcc Pd (space group Fm-3m) and white Sn (space group I4_1/amd; PBEsol puts this form 26 meV per atom lower than grey Sn).", "Magnetism: no moments survive from a start with parallel spins.", "Band gap (PBEsol): 0.41 eV, indirect, from Γ to X. The least direct gap is 1.28 eV, at X."]}, "run_times": {"this_calculation": ["PBEsol single point, 3 runs (3 atoms): from 3 s (5×5×5 k-mesh, spin-polarised) to 3 s (9×9×9 k-mesh) on 4 vCPUs (AMD EPYC), summing to 9 s.", "PBEsol relaxation (3 atoms, 7×7×7 k-mesh, 4 steps): 3 s on 4 vCPUs (AMD EPYC).", "PBEsol single point with band energies, 3 runs (3 atoms, 7×7×7 k-mesh): from 3 s (bands at 73 k-points) to 3 s (bands at 11 k-points) on 4 vCPUs (AMD EPYC), summing to 9 s.", "Together these used 84 vCPU-seconds."]}}